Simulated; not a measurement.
{"formula": "NbRhIrGa", "space_group": "I-4m2", "property": "plasma frequency and Fermi velocity", "method": {"name": "r²SCAN", "program": "The DFT code and BoltzTraP2 26.3.1", "known_error": "In our tests on 28 metals, its plasma frequencies missed the measured ones by 13% in the median and were mostly too high, most of all in the magnets Fe and FeSn, at 1.7 and 2.6 times the measured."}, "notes": ["BoltzTraP2 interpolated the bands from 301 irreducible k-points. The sums over the Fermi surface are at 300 K, without spin–orbit coupling. The plasma frequency is Drude's, unscreened. All electrons are taken to have one mean free path λ, which isn't calculated. Correlations that make electrons heavier are left out."], "values": {"plasma_frequency_eV": 2.87, "rms_fermi_velocity_1e5_m_per_s": 4.11, "resistivity_times_mean_free_path_1e-16_ohm_m2": 28.5, "lowest_plasma_frequency_eV": 2.04, "highest_plasma_frequency_eV": 4.04, "resistivity_times_mean_free_path_along_best_axis_1e-16_ohm_m2": 15.9, "resistivity_times_mean_free_path_along_worst_axis_1e-16_ohm_m2": 47.2}, "structure": {"cell": {"a": 4.014, "c": 7.38}, "sites": [["Nb", "2a", 0, 0, 0], ["Rh", "2c", 0, 0.5, 0.25], ["Ir", "2d", 0, 0.5, 0.75], ["Ga", "2b", 0, 0, 0.5]], "relaxed_in": "r²SCAN", "starting_structure": "a calculated one from the Alexandria database"}, "ground_state": {"method": "r²SCAN", "program": "dft", "energy_above_hull_meV_per_atom": 11, "magnetic_order": "none"}, "notes_on_the_results": {"notes": ["The plasma frequency is 2.04 eV in the ab plane and 4.04 along c, with a root mean square of 2.87. On their own k-mesh, these sums have 0.28 states per eV and atom at the Fermi level.", "The resistivity times λ is 47.2 × 10⁻¹⁶ Ω m² in the ab plane and 15.9 along c, with a harmonic mean of 28.5."]}, "run_times": {"this_property": ["r²SCAN single point with band energies, 3 runs (4 atoms, 800 k-points): from 14 s (bands at 301 k-points) to 21 s (bands at 320 k-points) on 4 vCPUs (AMD EPYC), summing to 50 s.", "BoltzTraP2, band interpolation and Boltzmann transport, 2 runs (4 atoms, 5 bands): 9 s (114 irreducible k-points) and 9 s (301 irreducible k-points) on 4 vCPUs (AMD EPYC).", "Together these used 4.5 vCPU-minutes."]}}